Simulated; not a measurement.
{"defect": "a dangling bond on Si, backed by two Si and one Ge", "passivant": "Cl", "place": "0.6 Å into the Si₀.₅Ge₀.₅ from interface 1, the upper (001) face of Si₀.₅Ge₀.₅ under SiO₂", "stack": "HfO₂/SiO₂ on Si₀.₅Ge₀.₅(001)", "series": ["one dangling bond's passivants (at H104, a dangling bond on Si, backed by two Si and one Ge) in a stack of HfO₂/SiO₂ on Si₀.₅Ge₀.₅(001), by the passivant", "Cl on the dangling bonds in a stack of HfO₂/SiO₂ on Si₀.₅Ge₀.₅(001)", "Cl, at the dangling bond that H104 leaves in a stack of HfO₂/SiO₂ on Si(001), and in stacks of the same bonding, by the channel's share of Ge"], "model": "The clean cell has 289 atoms and is 10.9 × 10.9 Å in the plane. It repeats 16 Å of Si₀.₅Ge₀.₅, 6 Å of amorphous SiO₂, 10 Å of amorphous HfO₂ and 6 Å of amorphous SiO₂, with no vacuum. The cell is a periodic stack of 16 Å of Si₀.₅Ge₀.₅(001), at Si's r²SCAN lattice in the plane, and 10 Å of amorphous HfO₂, of about 9.5 g/cm³, with 6 Å of amorphous SiO₂ between them on each side. The alloy is ordered, and its outermost plane on each face is all Si. The channel's two faces have 24 Si–O and 4 Si–H bonds, and 2 Si–Si between their own atoms. The film has just enough oxygen to close every shell. The learned potentials NEP89 and PET-MAD melted the film and cooled it over about 160 ps, with restraints that kept the faces' chosen bonds, the layers and a small dipole, and kept it from crystallising. It was chosen from several such quenches for a clean gap and a weak field in the channel, in r²SCAN, as HfO₂/SiO₂ on Si(001), whose elements were then changed. r²SCAN made and undid 12 defects in it, to let it settle, and relaxed its atoms and its period. A real interface has many local structures, and this is only one model.", "method": "Plane-wave PAW DFT in our DFT code, with waves that fade out about a cutoff of 510 eV and end at 561, the one k-point (¼, ¼, ¼) and 0.01 eV of Gaussian smearing. The meta-GGA r²SCAN and the screened hybrid HSE06 each relaxed all the atoms, at a fixed lattice. The learned potential PET-MAD, which knows no charge, relaxed 11 starts of the bare defect and 38 with the passivant, and proposed their forms. Rough neutral single points, and then the relaxed states' orbitals, suggested which charges could be stable with the Fermi level between about -1.6 and 2.5 eV on HSE06's scale below. No charge past ±4 was tried, nor past ±2 in a cell that differs from the clean one only by an O atom or an added H. r²SCAN relaxed the likeliest forms, and any that were built by rule, with the charge +1, 0 or −1 when bare and 0 with the passivant. In each charge that the passivated one held, it also relaxed any new form among the lowest two that another learned potential found from those forms and 32 or more distortions. For the passivated defect that search had two rounds, whose starts and forms are counted together, repeats included. The second had more and other distortions, and handed up to twice as many forms to r²SCAN. HSE06 relaxed the lowest of them, and further starts. Each charge's lowest state was then solved again with a free spin and a search for lower electronic states. A charge counts only if it stays at the defect, and its periodic images are removed by this study's own solution of Komsa and Pasquarello's model for layered dielectrics. The single points are only of the charges that HSE06 holds. So small a cell can't show a shallow level. A layer's band edges are calculated apart, in the same functional on a k-mesh, and lined up by the potential at its inner atoms. They are the bulk material's, and lack a thin layer's confinement, though a monolayer's are those of the lone sheet. A crystal's have r²SCAN's shift from spin–orbit coupling, which nothing else has, and a glass's lie in the tails of its bands. No energy has vibrations or temperature.", "known_errors": "Against 10 measured activation energies of H₂'s reaction with dangling bonds and of the H's loss, with zero-point terms, HSE06 was 0.35 eV off on average (16% of their size). That missed our marks, but beat predicting no change between like cases. The others' mean misses were: HISS 0.36 eV (17%), r²SCAN 0.39 eV (18%). At the Si and Ge of a channel, its barriers counted from H₂ in the gas were on average 0.33 eV too low (21%), and its energies to free an H atom 0.48 eV too high (18%). Some of the measured barriers count from H₂ dissolved in the oxide, which could move that first error by 0.1 eV (6%) either way. Those are all in Si, SiGe, SiC or SiO₂, and no other material's, passivant's or step's energy was checked. r²SCAN's anharmonic X–H stretches were on average 2.6% from 12 measured ones, some of them on free surfaces. That failed our check, as it did no better between like cases than predicting no change. Against 10 measured levels of dangling bonds at Si and SiC under SiO₂, HSE06 was 0.58 eV off on average (28% of the gap). That failed our check, as it did no better between like cases than predicting no change. On Si its +1/0 levels were on average 0.31 eV too low (28%), and its 0/−1 levels 0.13 eV too high (12%). On SiC those of a C adatom over a second-layer C, which may not be the measured centre, were 2.01 eV too high (62%). Against 46 measured levels of main-group defects in bulk crystals, placed in the middle of such stacks' channels, HSE06 gave a value for 43, and was 0.13 eV off on average (7% of the gap). That missed our marks, but beat predicting no change between like cases. Against 24 measured levels of transition metals placed likewise, HSE06 was 0.18 eV off on average (13% of the gap). That passed our check. Against 9 measured levels in insulators, which are less surely assigned, HSE06 gave a value for 7, and was 0.54 eV off on average (8% of the insulator's calculated gap), mostly too low. That missed our marks, but beat predicting no change between like cases. Against 36 measured valence offsets at insulators, HSE06 was 0.73 eV off on average (36% of their size), mostly too low. That missed our marks, but beat predicting no change between like cases. HSE06's isotropic hyperfine couplings were a median of 22% from 9 measured ones. That missed our marks, but beat predicting no change between like cases. This stack's HSE06 barrier for holes from amorphous HfO₂ into amorphous SiO₂, as a mean over its interfaces, is 0.54 eV (53%) under the median of 2 laboratories' measurements. This stack's HSE06 barrier for electrons from Si₀.₅Ge₀.₅ into amorphous SiO₂, as a mean over its interfaces, is 0.75 eV (24%) under one laboratory's measurement. A 4×4 k-mesh moved r²SCAN's formation energies of seven defects by up to 0.03 eV (about 1%) in a stack on Si that is 12 Å wide, and a Si vacancy's by 0.18 eV (about 5%) in one of 11 Å. The search for forms had one round unless the method says two, and it can miss a lower one, above all in a glass. After one round, a harder search put some charge over 0.1 eV lower in r²SCAN in 18 of 70 random defects, by 0.55 eV on average (19% of those formation energies) and up to 1.3. After two, a third round did so in 8 of 50 others, by 0.47 eV on average (23% of those formation energies) and up to 1.0. A state with fewer than two unpaired electrons had our DFT code's light search for lower electronic states, and its standard one lowered none of 180 such states. In 139 defects, VASP's r²SCAN levels on the same structures differed by 0.02 eV on average (0.8% of the first layer's HSE06 gap). In 73 cases drawn at random, a wider search from another seed found a passivated form over 0.1 eV lower in r²SCAN for 21, by up to 3.44 eV (74% of its binding energy). In 69 cases, VASP's r²SCAN binding energy on the same structures differed by 0.03 eV on average (0.5%).", "notes": ["The stack was built round an H atom at this site, so a larger passivant may have less room than one that was there as the insulator grew.", "In each charge the search preferred forms in which the passivant stays as a cap on that atom. One with other bonds can be lower.", "Bare: At a level outside the gap of Si₀.₅Ge₀.₅, one of the two charges would in time give its carrier to those bands. It stays at the defect here, since this thin cell's gap is wider or its own atoms hold it.", "With the passivant: No other charge was run, as no form had an orbital at the defect that could take one in that range. This cell can't show a shallow level.", "With the passivant: The defect may have further levels in its own layer's wider gap, since a charge whose orbital lies in the bands of Si₀.₅Ge₀.₅ can't be kept on it here.", "Bare: In a separate study of the same states, a cell of twice the area moved HSE06's level +1/0 by -0.11 eV (14% of the gap). So the levels aren't converged to better than that."], "conventions": "Edges, levels and orbitals count from each functional's own valence edge of Si₀.₅Ge₀.₅, where that layer comes nearest to the bare defect. A built-in field makes that edge vary with depth, which moves any energy that changes the charge. A binding energy is what it takes to remove the passivant, and a reaction energy is negative where passivation gives energy off. An energy at an edge or at mid-gap has the Fermi level there in Si₀.₅Ge₀.₅, and each defect in its lowest held charge. Atoms keep their numbers in the clean stack, added ones follow those, and z runs across the layers. Each near atom is at its periodic image nearest the defect, so a bond may cross the cell's edge. An IAO charge is an atom's charge in our DFT code's intrinsic atomic orbitals.", "band_edges_eV": {"HSE06": {"Si₀.₅Ge₀.₅": {"valence": 0.0, "conduction": 0.74}, "amorphous SiO₂": {"valence": -4.49, "conduction": 2.98}, "amorphous HfO₂": {"valence": -3.71, "conduction": 1.85}}, "HISS": {"Si₀.₅Ge₀.₅": {"valence": 0.0, "conduction": 0.98}, "amorphous SiO₂": {"valence": -5.02, "conduction": 3.53}, "amorphous HfO₂": {"valence": -4.18, "conduction": 2.18}}, "TASK": {"Si₀.₅Ge₀.₅": {"valence": 0.0, "conduction": 0.72}, "amorphous SiO₂": {"valence": -4.26, "conduction": 4.24}, "amorphous HfO₂": {"valence": -3.42, "conduction": 1.9}}, "r²SCAN": {"Si₀.₅Ge₀.₅": {"valence": 0.0, "conduction": 0.42}, "amorphous SiO₂": {"valence": -3.86, "conduction": 2.5}, "amorphous HfO₂": {"valence": -3.15, "conduction": 1.29}}, "G₀W₀ from HSE06, in the bulk crystal, on HSE06's scale, with no like correction to the defect's levels": {"known_error": "G₀W₀'s edges aren't shown to be better than the hybrids'. It has no vertex terms or vibrations, its gap of Si is 1.41 eV, or 26% over the 1.12 measured at room temperature, and a start from r²SCAN made seven crystals' gaps 6 to 15% narrower.", "Si₀.₅Ge₀.₅": {"valence": -0.55, "conduction": 0.43}}}, "binding_energy_eV": {"against a free Cl atom": {"with both in charge 0": {"HSE06": 4.04, "HISS": 4.07, "r²SCAN": 4.15}, "at the valence edge": {"HSE06": 4.04, "HISS": 4.07, "r²SCAN": 4.15}, "at mid-gap": {"HSE06": 3.97, "HISS": 4.07, "r²SCAN": 4.03}, "at the conduction edge": {"HSE06": 3.6, "HISS": 3.7, "r²SCAN": 3.82}}}, "reaction_energy_at_mid-gap_eV": {"exchanging atoms with Cl₂ molecules": {"HSE06": -2.66, "HISS": -2.86, "r²SCAN": -2.74}, "from HCl, giving off 1/2 H₂": {"HSE06": -1.68, "HISS": -1.84, "r²SCAN": -1.77}}, "effect on the gap of Si₀.₅Ge₀.₅": {"bare, it has a deep level in the gap; with the passivant, it is neutral across the gap": ["HSE06", "HISS", "r²SCAN"]}, "lowest_held_charges_as_the_Fermi_level_rises_through_that_gap": {"bare": {"HSE06": ["0", "−1"], "HISS": ["0", "−1"], "TASK": ["0", "−1"], "r²SCAN": ["0", "−1"]}, "passivated": {"HSE06": ["0"], "HISS": ["0"], "r²SCAN": ["0"]}}, "charge_transition_levels_eV": {"bare": {"0/−1": {"HSE06": 0.3, "HISS": 0.61, "TASK": 0.07, "r²SCAN": 0.1}}, "passivated": "No deep level was found."}, "agreement_of_the_functionals": {"spread_of_the_binding_energy_at_mid-gap": "0.10 eV, or 3% of HSE06's binding energy", "all_give_the_reaction_with_the_elements_one_sign": true, "all_give_one_effect_on_the_gap": true}, "bare_at_mid-gap_in_HSE06": [{"charge": "−1", "net_spin_moment_mu_B": 0, "atoms": [{"atom": "Si93", "bonds_angstrom": {"Si82": 2.402, "Si92": 2.444, "Ge87": 2.456}, "bond_angles_degrees": [96.1, 98.8, 101.4], "iao_charge": -0.27, "iao_charge_in_the_clean_stack": 0.09}], "largest_move_of_a_host_atom_angstrom": {"within 5 Å": 0.37, "beyond": 0.04}, "localised_orbitals": [{"eV": -0.15, "spin": "both", "filling": 1.0, "share_on_the_near_atoms": 0.61, "largest_shares": {"Si93": 0.32, "Si92": 0.06}}], "included_correction_for_periodic_images_eV": -0.05}], "passivated_in_HSE06": [{"charge": "0", "net_spin_moment_mu_B": 0, "atoms": [{"atom": "Cl290", "bonds_angstrom": {"Si93": 2.069}, "iao_charge": -0.28}, {"atom": "Si93", "bonds_angstrom": {"Cl290": 2.069, "Si82": 2.367, "Ge87": 2.409, "Si92": 2.427}, "bond_angles_degrees": [105.5, 106.1, 109.6, 110.8, 111.9, 112.7], "iao_charge": 0.31, "iao_charge_in_the_clean_stack": 0.09}], "new_bonds_angstrom": {"Si93–Cl290": 2.07}, "largest_move_of_a_host_atom_angstrom": {"within 5 Å": 0.07, "beyond": 0.03}, "included_correction_for_periodic_images_eV": 0.0, "near_atoms_angstrom": {"Cl290": [0.13, 0.29, 0.98], "Si93": [-0.13, -0.29, -0.98], "Si92": [-1.92, -1.93, -0.93], "Si82": [-0.93, 1.51, -2.3], "Ge87": [1.88, -1.19, -1.97], "O103": [-2.66, -2.0, 0.56], "Si90": [-2.53, 2.7, -1.06], "O105": [3.02, 2.41, 0.41], "O120": [-2.49, 2.09, 2.46], "O289": [2.36, 1.72, 2.89], "O214": [-3.18, -0.44, 2.61], "O201": [1.54, -0.6, 3.89], "Ge79": [0.49, -2.53, -3.52], "O220": [1.35, 3.76, 1.83], "Si74": [-2.25, 0.27, -3.8], "Ge83": [-3.57, -1.09, -2.41], "Si251": [2.73, 2.93, 1.92], "Ge84": [-0.96, -3.84, -2.06], "Si138": [2.41, 0.76, 4.17]}}], "run_times": ["r²SCAN relaxation in our DFT code, 6 runs (288 to 289 atoms): 192 to 553 s each on 16 vCPUs (AMD EPYC, Intel Xeon).", "search of the defect's forms with the learned potential PET-MAD, 3 runs (288 to 289 atoms): 235 to 256 s each on 16 vCPUs (AMD EPYC, Intel Xeon).", "r²SCAN single point with a search for lower states in our DFT code, 4 runs (288 to 289 atoms): 264 to 797 s each on 32 vCPUs (AMD EPYC, Intel Xeon).", "r²SCAN rough single points on the proposed forms in our DFT code, 3 runs (288 to 289 atoms): 170 to 352 s each on 16 vCPUs (Intel Xeon, Intel Xeon 6975P-C).", "r²SCAN relaxation in our DFT code, 4 runs (288 atoms): 253 to 368 s each on 32 vCPUs (AMD EPYC, Intel Xeon).", "HSE06 relaxation in our DFT code, 5 runs (288 to 289 atoms): 24 to 46 s each on one H200.", "HSE06 single point with a search for lower states in our DFT code, 4 runs (288 to 289 atoms): 78 to 85 s each on one H200.", "HISS single point with a search for lower states in our DFT code, 4 runs (288 to 289 atoms): 91 to 114 s each on one H200.", "TASK single point with a search for lower states in our DFT code, 4 runs (288 to 289 atoms): 223 to 1,117 s each on 32 vCPUs (AMD EPYC, Intel Xeon).", "r²SCAN relaxation in our DFT code (289 atoms): 15 s on one H100.", "relaxations with a learned potential, and not DFT, 2 runs (289 atoms): 9 to 13 s each on one shared H100.", "r²SCAN single point with a search for lower states in our DFT code (289 atoms): 26 s on one H100.", "HSE06 relaxation in our DFT code (289 atoms): 43 s on one H100.", "HSE06 single point with a search for lower states in our DFT code (289 atoms): 95 s on one H100.", "HISS single point with a search for lower states in our DFT code (289 atoms): 130 s on one H100."]}